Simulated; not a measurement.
{"formula": "La3Co4", "space_group": "Immm", "property": "magnetic ground state among collinear orders", "method": {"name": "r²SCAN", "program": "dft", "known_error": "On metals of V to Ni other than oxides and halides in our tests, it told rightly whether a magnet has a net moment or is an antiferromagnet in 82 of 96, made strong magnets' net moments 14% too large on average, and gave moments to 13 of 22 that have no magnetic order. Its competing phases and elements may have used any of our builds. Put on one zero, their energies agreed within 0.13 meV per atom in nine of ten, but about one magnetic run in fifty ended in another state."}, "notes": ["The moments are spins alone, and a site's is that within a sphere whose radius is about 0.4 of its atom's shortest bond.", "A label such as La2 counts that element's sites, in the structure's order.", "r²SCAN puts the magnetic metals Cr, Fe and Co too low in energy beside many of their compounds, so one that has been made can seem unstable, most of all where that element is among its competing phases.", "Plain r²SCAN's moments in the antiferromagnetic metals that we tested were about right where the measured ones are large, but 1 to 2 μB too high where those are about 2 μB or less. Plain r²SCAN also gives moments, small or large, to many metals that have no magnetic order."], "caution": "Some of these results are doubtful; see the notes after them.", "structure": {"cell": {"a": 4.017, "b": 4.379, "c": 17.447}, "sites": [["La", "2a", 0, 0, 0], ["La", "4j", 0.5, 0, 0.186], ["Co", "4i", 0, 0, 0.4333], ["Co", "4j", 0.5, 0, 0.3709]], "relaxed_in": "r²SCAN", "starting_structure": "a calculated one from the Alexandria database"}, "values": {"magnetic_order": "antiferromagnetic", "kind_of_order_is_decided_in_this_method": true, "net_moment_μB_per_formula_unit": 0.0, "site_moments_μB": {"La2": [0.1, -0.1], "Co1": [1.65, -1.65], "Co2": [1.59, -1.59]}, "list_of_orders": [{"order": "the ground state's order (spins opposed in none of the Co1–Co1 pairs at 2.33 Å and all at 4.38 Å)", "energy_meV_per_magnetic_atom": -65}, {"order": "parallel spins", "energy_meV_per_magnetic_atom": 0}, {"order": "spins opposed in all of the Co1–Co1 pairs at 2.33 Å and none at 4.38 Å", "energy_meV_per_magnetic_atom": 5.0}]}, "ground_state": {"method": "r²SCAN", "program": "dft", "energy_above_hull_meV_per_atom": 91}, "notes_on_the_results": {"notes": ["By their coarse meshes of k-points, the list's energies can be several meV off.", "Spins are parallel out to 4.02 Å, and opposed in all of the Co1–Co1 pairs at 4.38 Å and in all of the Co2–Co2 pairs at 4.38 Å.", "This is the lowest state found from 29 collinear starts. The list's distances and energies, per Co, are from rougher runs with fewer k-points, on one structure close to the final one. With the two compared states relaxed and with the full k-points, this state lies 64 meV per Co below parallel spins.", "In its magnetic order, a distortion strains the crystal by up to 0.4% and shifts atoms by up to 0.04 Å, which is averaged out in the structure that is given."]}}